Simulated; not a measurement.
{"formula": "AlAsSe4", "space_group": "C2/c", "property": "orbital make-up of the electronic states", "method": {"name": "r²SCAN+rVV10, with Löwdin's projections of the states", "program": "our DFT code", "known_error": "In our tests on 61 crystals, our DFT code and VASP agreed within 0.05 eV on a centre and 1 point on a share nine times in ten, but another choice of orbitals often changes a share by 10 to 60% of itself, and typically moves a centre by 0.1 eV, or by 0.3 for an early metal's d and 0.7 for a metal's p."}, "notes": ["Our DFT code projects the states on free atoms' orbitals, made orthogonal by Löwdin's method, and our own script averages over energy, so counts and shares are approximate.", "A shell's centre is the mean energy of the middle 80% of its filled states, over all its element's atoms, and its marks are the means around their 10% and 90% points. Its count includes its share of the bonds, so a formally empty shell has one too.", "Energies are from the valence-band top, and states are counted down to −17 eV. A shell may have gaps between its marks, so its centre is a mean and needn't be a level. Weight in a distant band can pull a mark far out, and the centre too.", "The shares of the highest filled and the lowest empty state are means over any states that are degenerate with them. Those within 0.3 eV can differ, since a flatter band nearby can outweigh that state.", "The rest of the states lies in shells that aren't named, such as most elements' outer s, or in no orbital, as between the atoms.", "These states are calculated without spin–orbit coupling, which would split Se 4p."], "caution": "The crystal's structure or ground state is in some doubt; see the notes after the results.", "values": {"filled_shells": {"Al 3p": {"electrons_per_atom": 1.6, "centre_eV": null, "lower_mark_eV": null, "upper_mark_eV": -1.4}, "As 4s": {"electrons_per_atom": 1.5, "centre_eV": -12.09, "lower_mark_eV": -15.1, "upper_mark_eV": -8.6}, "As 4p": {"electrons_per_atom": 2.8, "centre_eV": null, "lower_mark_eV": null, "upper_mark_eV": -3.1}, "Se 4p": {"electrons_per_atom": 4.4, "centre_eV": -2.09, "lower_mark_eV": -5.1, "upper_mark_eV": -0.4}}, "shares_within_0.3_eV_of_the_valence_band_top_percent": {"Se 4p": 97, "Al 3p": 1, "the rest": 2}, "shares_within_0.3_eV_of_the_conduction_band_bottom_percent": {"Se 4p": 68, "As 4s": 24, "Al 3p": 2, "As 4p": 1, "the rest": 5}, "shares_of_the_highest_filled_state_percent": {"Se 4p": 98, "the rest": 1}, "shares_of_the_lowest_empty_state_percent": {"Se 4p": 69, "As 4s": 24, "the rest": 7}}, "structure": {"cell": {"a": 11.114, "b": 6.127, "c": 11.17, "beta": 113.77}, "sites": [["Al", "4e", 0, 0.0677, 0.25], ["As", "4e", 0, 0.5663, 0.25], ["Se", "8f", 0.0464, 0.1906, 0.925], ["Se", "8f", 0.1757, 0.3264, 0.2941]], "relaxed_in": "r²SCAN+rVV10", "starting_structure": "a calculated one from the Alexandria database"}, "ground_state": {"method": "r²SCAN+rVV10", "program": "our DFT code", "energy_above_hull_meV_per_atom": 110, "magnetic_order": "none"}, "notes_on_the_results": {"notes": ["Part of Al 3p lies far down, among the s bands, which pull its lower mark down to −13.8 eV, and can pull its centre too, which comes out at −5.96 eV, so neither is given as a value.", "Part of As 4p lies far down, among the s bands, which pull its lower mark down to −12.8 eV, and can pull its centre too, which comes out at −5.68 eV, so neither is given as a value.", "The remaining notes are on the crystal's structure and ground state.", "The crystal's relaxation began in space group P-1 with 12 atoms in the primitive cell, and ended within 0.03 Å of the higher symmetry of space group C2/c.", "At its size, the gap in r²SCAN+rVV10 is typically 20 to 40% too narrow, by our tests, and can be under half the real one."]}, "run_times": {"this_property": ["Our DFT code, r²SCAN+rVV10 single point with density of states (12 atoms, 108 k-points, 660-point k-mesh for the density of states): 55 s on 16 vCPUs (AMD EPYC)."]}}